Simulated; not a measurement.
{"formula": "GdPd", "space_group": "Cmcm", "property": "relaxed structure and ground state", "method": {"name": "r²SCAN", "program": "ABINIT 10.8.3", "in_general": "The crystal is relaxed with density functional theory in ABINIT, a plane-wave PAW code, using r²SCAN, a meta-GGA functional, with spin. DFT starts from a learned potential's guess (PET-MAD or PET-OMat) where that lies near the starting structure, and from the starting structure too where the guess goes far. A few collinear magnetic orders are tried wherever a moment survives, and the relaxation keeps the starting symmetry unless such an order lowers it. All this is at 0 K, for perfectly ordered crystals, without zero-point energy, spin–orbit coupling, a Hubbard U or long-range dispersion forces. ABINIT's PAW files are the JTH set, which was made with PBE."}, "caution": "Some of these results are doubtful; see the notes after them.", "structure": {"cell": {"a": 3.796, "b": 10.709, "c": 4.536}, "sites": [["Gd", "4c", 0, 0.1376, 0.25], ["Pd", "4c", 0, 0.4143, 0.25]], "relaxed_in": "r²SCAN", "starting_structure": "a measured one from the Crystallography Open Database", "before_relaxation": {"space_group": "Cmcm", "cell": {"a": 3.736, "b": 10.55, "c": 4.548}, "sites": [["Gd", "4c", 0, 0.14, 0.25], ["Pd", "4c", 0, 0.415, 0.25]]}}, "values": {"volume_Å3_per_atom": 23.05, "density_g_per_cm3": 9.5, "formation_energy_eV_per_atom": -0.839, "band_gap_eV": 0.0, "magnetic_order": "ferromagnetic", "net_spin_moment_μB_per_formula_unit": 7.44, "largest_atomic_spin_moment_μB": 7.14}, "measured": ["Measured at an unlisted temperature: a = 3.736 Å, b = 10.550 Å and c = 4.548 Å (Comptes Rendus Hebdomadaires des Seances de l'Academie des Sciences, Serie B 266, 1483, 1968; COD 1522695). The relaxed volume is 2.9% larger. In the measured cell, the relaxed fractional coordinates put every atom within 0.03 Å of its measured place."], "notes_on_the_results": {"notes": ["Relaxed GdPd: space group Cmcm, 4 atoms in the primitive cell, 23.05 Å³ per atom, 9.50 g/cm³", "Neighbours: Gd has 7 Pd (1 at 2.96, 4 at 3.01 and 2 at 3.05 Å) and 8 Gd (2 at 3.72, 2 at 3.80 and 4 at 3.81 Å). Pd has 2 Pd at 2.92 Å and 7 Gd (1 at 2.96, 4 at 3.01 and 2 at 3.05 Å).", "Formation energy: −0.839 eV per atom, from ferromagnetic hcp Gd (space group P6_3/mmc) and fcc Pd (space group Fm-3m, ferromagnetic in r²SCAN, unlike the real metal; the moments lower it by about 10 meV per atom).", "Magnetism: undecided, since the lowest states are too close to rank with confidence. The results here are for one of them, which is ferromagnetic, with a net moment of 7.44 μB per formula unit (μ₀M = 1.881 T). The moments within atomic spheres, whose radii are about 0.4 of each atom's shortest bond and so grow with it, are Gd 7.14 μB.", "This is the lowest state found from nine collinear starts. On the structure relaxed from parallel spins, rougher runs with fewer k-points give the states these energies in meV per Gd, by the share of Gd–Gd pairs that are opposed: parallel, 0; all at 3.72 Å, all at 3.79 Å and half at 3.81 Å, +1.5; all at 3.72 Å, none at 3.79 Å and all at 3.81 Å, +5.4; half at 3.72 Å, none at 3.79 Å and half at 3.81 Å, +9.3. The list leaves out further states, from +13.1 up.", "Band gap (r²SCAN): none, so it is a metal. The density of states at the Fermi level, averaged over about 0.1 eV, is 0.65 per eV per atom. Its spin polarisation is 4%, in favour of the majority spin."]}, "run_times": {"this_calculation": ["ABINIT, r²SCAN single point, 12 runs (spin-polarised, light settings): from 4.6 min (4 atoms, 48 k-points) to 2.2 h (8 atoms, 144 k-points) on 16 vCPUs, summing to 4.3 h.", "The learned potential PET-OMat, finite-difference Hessian to precondition DFT's relaxation, 4 runs: from 9 s to 12 s (both of those: 4 atoms) on 4 vCPUs, summing to 39 s.", "ABINIT, r²SCAN relaxation, 4 runs (spin-polarised): from 37 min (4 atoms, 216 k-points, 3 steps) to 5.9 h (8 atoms, 120 k-points, 5 steps) on 16 vCPUs, summing to 12 h.", "ABINIT, r²SCAN single point, unfinished (8 atoms, 640 k-points, spin-polarised): 8.0 h on 16 vCPUs (AMD EPYC).", "ABINIT, r²SCAN single point with band energies (4 atoms, 1,280 k-points, bands at 238 k-points, spin-polarised): 22 min on 16 vCPUs (Intel Xeon).", "Together these used 396 vCPU-hours."]}}